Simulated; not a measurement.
{"formula": "Na2CaPbO4", "space_group": "P2/m", "property": "band gap", "method": {"name": "HSE06, without phonons or spin–orbit coupling, but for the values that name the coupling", "program": "dft", "known_error": "In our tests on 150 semiconductors to which it gave 1 to 4 eV, HSE06 missed the measured gap by 0.3 eV on average, and was up to about 1 eV too narrow in ionic ones."}, "notes": ["The change that spin–orbit coupling makes to the gap is from HSE06 made self-consistent with it.", "Coordinates of k are in the reciprocal axes of the conventional cell."], "values": {"band_gap_eV": 2.46, "gap_type": "indirect", "valence_top_at": "zone-boundary point k = (0.5, 0.5, −0.5)", "conduction_bottom_at": "Γ", "least_direct_gap_eV": 2.64, "least_direct_gap_at": "Γ", "band_gap_with_spin_orbit_eV": 2.47, "least_direct_gap_with_spin_orbit_eV": 2.64}, "structure": {"cell": {"a": 5.785, "b": 3.371, "c": 5.824, "beta": 109.18}, "sites": [["Na", "1a", 0, 0, 0], ["Na", "1e", 0.5, 0.5, 0], ["Ca", "1f", 0, 0.5, 0.5], ["Pb", "1g", 0.5, 0, 0.5], ["O", "2m", 0.2627, 0, 0.7151], ["O", "2n", 0.2694, 0.5, 0.2732]], "relaxed_in": "r²SCAN", "starting_structure": "a calculated one from the Alexandria database"}, "ground_state": {"method": "r²SCAN", "program": "dft", "energy_above_hull_meV_per_atom": 23, "band_gap_eV": 1.6, "band_gap_with_spin_orbit_eV": 1.62, "magnetic_order": "none"}, "run_times": {"this_property": ["HSE06 single point with band energies, 2 runs (8 atoms): 12 s (45 k-points, bands at 2 k-points) and 19 s (80 k-points, bands at 4 k-points) on 16 vCPUs (Intel Xeon).", "HSE06+SOC single point with band energies (8 atoms, 45 k-points, bands at 2 k-points): 52 s on 16 vCPUs (Intel Xeon).", "Together these used 22 vCPU-minutes."]}}